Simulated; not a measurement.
{"subject": "A step of wet etching: the Si–N bond of Si(NH₂)₃–N(SiH₃)₂, attacked in water by water, helped by H₂PO₄⁻, with 3 further water molecules", "context": "The cluster is a free molecule that stands for one site of silicon nitride, with no lattice to hold it. The etchant is met in phosphate buffers. Clusters and etchants are crossed systematically, so this needn't be a workable etch, and one step's rate isn't a film's etch rate.", "cluster_smiles": "N[Si:1](N)(N)[N:2]([SiH3])[SiH3]", "etchant_smiles": "[OH2:3].[O-]P(O)(O)=O", "numbered_atoms": "1 is the centre, 2 leaves it, and 3 or an atom like it attacks. Protons on N, O, S and halogens are free to move, so the names are of the starting forms.", "total_charge": -1, "method": {"search": "A learned potential (OrbMol-v2), with a correction for the solvent that we fitted to DFT, searched at random for the complexes, intermediates and saddles, with protons passing directly or by way of the other molecules. It kept only paths on which the named etchant breaks the named bond, though a water may bind the centre too, and which leave the cluster's other bonds whole. So an attack by another of the molecules, on another bond or on a capping group may be faster. Most of that search ran on a quicker network that we taught to copy the potential, which then refined the lowest. All structures are closed shells, so no path by way of radicals, or of the solid's own electrons and holes, was searched.", "structures_and_vibrations": "B3LYP-D4 in PySCF, in a C-PCM continuum of water with SMD's radii (but at least 2 Å for metals), then converged the lowest candidates, followed each saddle downhill to both its ends by relaxations in short steps, and gave the vibrations, by differences of its forces. Its basis is def2-SVP on H to F, and def2-TZVP on heavier atoms without the main groups' f functions, with diffuse functions on N, chalcogens and halogens. Every structure, vibration and energy here is from DFT or beyond. ", "energies": "Final energies are single points by PySCF, in the def2-TZVPD basis with density fitting, in SMD's continuum of water at 25 °C, with SMD18's radii for Br and I and at least 2 Å for each metal. Elements past Kr have def2's scalar-relativistic core potentials, and there is no other relativity, no spin–orbit coupling and no counterpoise correction. The second continuum is C-PCM, with 1.2 times the van der Waals radii (1.32 Å for H, and at least 2.4 Å for metals) and no surface tensions. The values in a vacuum are on the same structures. There most ions with two or more negative charges don't bind their last electrons, which only the basis holds in. CCSD(T) is a composite estimate of its basis limit in a vacuum, with ωB97M-V's solvation energy added: Hartree–Fock in quadruple zeta, MP2's correlation extrapolated from triple and quadruple zeta (both by PySCF), and Psi4's DLPNO-CCSD(T) less its local MP2 in triple zeta, with its normal cut-offs, but for a tight one on pairs and looser ones on triples. The bases are jun-cc-pV(n+d)Z for H, B to F and Al to Cl, cc-pwCVnZ for the d block, and aug-cc-pwCVnZ less its highest diffuse shell for the heavier p block, with core potentials from Cu on. The d block's outer cores and the heavier p block's d shells are correlated, and other cores are frozen. On 14 small reactions of ours, the local approximation was 0.014 eV (0.6% of their mean size) from canonical CCSD(T) on average, and at most 0.04 eV (3%), and bound every complex a little too weakly.", "charges_and_bond_orders": "Charges, Wiberg's bond orders (both in intrinsic atomic orbitals) and frontier levels are ωB97M-V's in SMD. Atoms are numbered by their lines in that point's own structure, and angles are in degrees.", "free_energies": "A free energy adds to each method's energy the zero-point and thermal terms of a rigid rotor and harmonic oscillator, with Grimme's free-rotor entropy for soft modes, at 1 mol/L. Each state is the lowest arrangement that was found for it, with no symmetry number or entropy of conformers, so values are for one bond. Changes of conformer and of hydrogen bonds, the moves of protons away from an intermediate's centre or within the reactants' and products' complexes, and a metal's uptake of water are all taken to be fast.", "barriers_and_rates": "The barrier is the largest rise in free energy along the path, from the separate reactants, their complex, or any intermediate that is reached before that rise's top. B3LYP-D4, with estimated thermal terms, judges which minima off the path are so reached. But where such a minimum seemed deep enough to raise the barrier, and its way in lay within about 30 kJ/mol of that top, ωB97M-V at 25 °C settles it for all methods. Every method's barrier is along the path that is lowest by ωB97M-V, which needn't be its own lowest. Rates are Eyring's, with no tunnelling or recrossing. The continuum is that of pure water at 25 °C at every temperature, which is a rough stand-in for a hot or concentrated bath, and its own entropy is counted in the energy. Bringing molecules together costs a gas's entropy here, so a barrier from the separate reactants probably grows too fast with temperature, by roughly 15 kJ/mol in 100 K, and these rates give no reliable activation energy. One sort of minimum off the path doesn't count towards the barrier: one with another of the molecules on its centre, if breaking the named bond from there was found to be clearly easier than returning to the path."}, "known_errors": "These calculations missed their check against measurements, in every method. On 31 measured rates of molecules in water, ωB97M-V's barriers are 13 kJ/mol (17%) off on average, which is over a hundredfold in rate. It orders 49 of 53 clearly different pairs of molecules' rates rightly, but its differences are about as far off as the measured ones are large. Against 19 etch rates of Si, Ge and their compounds, each taken as one site's barrier, it's 27 kJ/mol (30%) off, and orders only 16 of 21 clear pairs rightly, so it doesn't predict selectivities. Its 22 activation energies are 30 kJ/mol (51%) too low on average. No molecule tested an oxidation, fluoride's attack on Si, or any bond of Si or Ge but Si–O, and nothing tested HfO₂, ZrO₂, a low-k film or any III–V compound but AlN. For Si–N bonds, ωB97M-V's barriers are 38 kJ/mol (40%) too low on average against six etch rates of silicon nitride, and they wrongly make it faster than silica in dilute HF. Water's own path also runs in such a bath, so a barrier above water's doesn't mean that this etchant slows the step. In our own tests, three new searches in place of the one, with an earlier and less thorough way of following them up, moved 102 barriers by 4 kJ/mol (6%) on average, 13 of them by over 10, and by at most 26. Converging and vibrating the structures again in a triple-zeta basis on every atom moved 21 smaller cases' barriers by 1.2 kJ/mol (1.4%) on average, and by at most 4. The forces leave out the grid's response. Adding it, on a finer grid, moved 34 structures' free energies by 0.3 kJ/mol on average (0.4% of a typical barrier), and by at most 3.", "separate_reactants": {"about": "The zero of every level is the cluster alone at 1 mol/L, and the etchant together with its waters at 1 mol/L, each in the continuum.", "cluster": {"centre": "Si2", "centre's_charge": 1.73, "centre's_neighbours": [{"atoms": "Si2–N5", "group": "N(Si)(Si), which leaves", "length_ang": 1.753, "bond_order": 0.69, "charge": -1.33, "hydrogen_bonds_accepted": 0}, {"atoms": "Si2–N1", "group": "NH₂", "length_ang": 1.714, "bond_order": 0.82, "charge": -1.05, "hydrogen_bonds_accepted": 0, "angle_from_the_leaving_atom": 118}, {"atoms": "Si2–N3", "group": "NH₂", "length_ang": 1.719, "bond_order": 0.8, "charge": -1.04, "hydrogen_bonds_accepted": 0, "angle_from_the_leaving_atom": 104}, {"atoms": "Si2–N4", "group": "NH₂", "length_ang": 1.718, "bond_order": 0.8, "charge": -1.04, "hydrogen_bonds_accepted": 0, "angle_from_the_leaving_atom": 104}], "highest_filled_eV": -9.353, "lowest_empty_eV": 0.843}, "etchant_with_its_waters": {"molecules": "H₂PO₄⁻ + 4 H₂O", "highest_filled_eV": -10.223}}, "mechanism": "associative: the centre takes a new group, and the bond breaks afterwards", "lowest_path_found": [{"point": "the reactants' complex", "molecules": "Si₃H₁₃N₄⁺ + HPO₄²⁻ + 4 H₂O", "free_energy_at_25_C_kJ_per_mol": {"ωB97M-V": 24.0, "PBE0-D3(BJ)": 10.9, "r²SCAN-D4": 13.5, "LC-ωPBE-D3(BJ)": 16.8, "ωB97M-V in C-PCM": 34.8}, "energy_without_thermal_terms_by_ωB97M-V_kJ_per_mol": -33.9, "centre": "Si2", "centre's_charge": 1.76, "centre's_neighbours": [{"atoms": "Si2–N5", "group": "N(Si)(Si), which leaves", "length_ang": 1.721, "bond_order": 0.77, "charge": -1.33, "hydrogen_bonds_accepted": 0}, {"atoms": "Si2–N1", "group": "NH₃", "length_ang": 1.827, "bond_order": 0.57, "charge": -0.81, "hydrogen_bonds_accepted": 0, "angle_from_the_leaving_atom": 106}, {"atoms": "Si2–N3", "group": "NH₂", "length_ang": 1.679, "bond_order": 0.91, "charge": -1.05, "hydrogen_bonds_accepted": 0, "angle_from_the_leaving_atom": 112}, {"atoms": "Si2–N4", "group": "NH₂", "length_ang": 1.711, "bond_order": 0.82, "charge": -1.01, "hydrogen_bonds_accepted": 1, "angle_from_the_leaving_atom": 114}]}, {"point": "saddle 1", "what": "Between the two ends of its descents, Si2–O14 forms.", "unstable_mode_per_cm": "63i", "that_mode_mostly_changes": ["Si2–O14"], "free_energy_at_25_C_kJ_per_mol": {"ωB97M-V": 50.8, "PBE0-D3(BJ)": 46.0, "r²SCAN-D4": 44.7, "LC-ωPBE-D3(BJ)": 45.2, "ωB97M-V in C-PCM": 76.6}, "energy_without_thermal_terms_by_ωB97M-V_kJ_per_mol": -12.5, "centre": "Si2", "centre's_charge": 1.75, "centre's_neighbours": [{"atoms": "Si2–N5", "group": "N(Si)(Si), which leaves", "length_ang": 1.716, "bond_order": 0.77, "charge": -1.32, "hydrogen_bonds_accepted": 0}, {"atoms": "Si2–N1", "group": "NH₃", "length_ang": 1.868, "bond_order": 0.53, "charge": -0.77, "hydrogen_bonds_accepted": 0, "angle_from_the_leaving_atom": 104}, {"atoms": "Si2–N3", "group": "NH₂", "length_ang": 1.7, "bond_order": 0.84, "charge": -1.02, "hydrogen_bonds_accepted": 1, "angle_from_the_leaving_atom": 117}, {"atoms": "Si2–N4", "group": "NH₂", "length_ang": 1.69, "bond_order": 0.88, "charge": -1.02, "hydrogen_bonds_accepted": 0, "angle_from_the_leaving_atom": 111}, {"atoms": "Si2–O14", "group": "OH₂", "length_ang": 3.04, "bond_order": 0.05, "charge": -0.84, "hydrogen_bonds_accepted": 0, "angle_from_the_leaving_atom": 83}]}, {"point": "intermediate 1", "what": "an adduct", "molecules": "Si₃H₁₅N₄O⁺ + HPO₄²⁻ + 3 H₂O", "free_energy_at_25_C_kJ_per_mol": {"ωB97M-V": 19.2, "PBE0-D3(BJ)": 8.3, "r²SCAN-D4": 5.1, "LC-ωPBE-D3(BJ)": 8.6, "ωB97M-V in C-PCM": 37.8}, "energy_without_thermal_terms_by_ωB97M-V_kJ_per_mol": -57.4, "centre": "Si2", "centre's_charge": 1.7, "centre's_neighbours": [{"atoms": "Si2–N5", "group": "N(Si)(Si), which leaves", "length_ang": 1.762, "bond_order": 0.67, "charge": -1.33, "hydrogen_bonds_accepted": 0}, {"atoms": "Si2–N1", "group": "NH₃", "length_ang": 2.016, "bond_order": 0.41, "charge": -0.76, "hydrogen_bonds_accepted": 0, "angle_from_the_leaving_atom": 92}, {"atoms": "Si2–N3", "group": "NH₂", "length_ang": 1.729, "bond_order": 0.8, "charge": -1.0, "hydrogen_bonds_accepted": 1, "angle_from_the_leaving_atom": 116}, {"atoms": "Si2–N4", "group": "NH₂", "length_ang": 1.733, "bond_order": 0.8, "charge": -1.0, "hydrogen_bonds_accepted": 1, "angle_from_the_leaving_atom": 117}, {"atoms": "Si2–O14", "group": "OH₂", "length_ang": 1.855, "bond_order": 0.45, "charge": -0.74, "hydrogen_bonds_accepted": 0, "angle_from_the_leaving_atom": 94}]}, {"point": "saddle 2", "what": "Between the two ends of its descents, H33 moves from O14 to O12.", "unstable_mode_per_cm": "579i", "that_mode_mostly_changes": ["O12–H33", "O14–H33"], "free_energy_at_25_C_kJ_per_mol": {"ωB97M-V": 10.2, "PBE0-D3(BJ)": 2.0, "r²SCAN-D4": -3.3, "LC-ωPBE-D3(BJ)": 0.2, "ωB97M-V in C-PCM": 24.1}, "energy_without_thermal_terms_by_ωB97M-V_kJ_per_mol": -54.2, "note": "By ωB97M-V, with the thermal terms, it lies under a neighbouring minimum, and so is no barrier from that side.", "centre": "Si2", "centre's_charge": 1.7, "centre's_neighbours": [{"atoms": "Si2–N5", "group": "N(Si)(Si), which leaves", "length_ang": 1.771, "bond_order": 0.65, "charge": -1.33, "hydrogen_bonds_accepted": 0}, {"atoms": "Si2–N1", "group": "NH₃", "length_ang": 2.046, "bond_order": 0.39, "charge": -0.76, "hydrogen_bonds_accepted": 0, "angle_from_the_leaving_atom": 90}, {"atoms": "Si2–N3", "group": "NH₂", "length_ang": 1.737, "bond_order": 0.77, "charge": -1.0, "hydrogen_bonds_accepted": 1, "angle_from_the_leaving_atom": 116}, {"atoms": "Si2–N4", "group": "NH₂", "length_ang": 1.714, "bond_order": 0.83, "charge": -1.02, "hydrogen_bonds_accepted": 0, "angle_from_the_leaving_atom": 117}, {"atoms": "Si2–O14", "group": "OH₂", "length_ang": 1.815, "bond_order": 0.49, "charge": -0.78, "hydrogen_bonds_accepted": 0, "angle_from_the_leaving_atom": 95}], "other_changing_bonds": [{"atoms": "O12–H33", "length_ang": 1.242, "bond_order": 0.39}, {"atoms": "O14–H33", "length_ang": 1.176, "bond_order": 0.45}]}, {"point": "intermediate 2", "what": "an adduct", "molecules": "Si₃H₁₄N₄O + H₂PO₄⁻ + 3 H₂O", "free_energy_at_25_C_kJ_per_mol": {"ωB97M-V": 2.7, "PBE0-D3(BJ)": -4.8, "r²SCAN-D4": -7.8, "LC-ωPBE-D3(BJ)": -3.8, "ωB97M-V in C-PCM": 13.3}, "energy_without_thermal_terms_by_ωB97M-V_kJ_per_mol": -73.7, "centre": "Si2", "centre's_charge": 1.71, "centre's_neighbours": [{"atoms": "Si2–N5", "group": "N(Si)(Si), which leaves", "length_ang": 1.776, "bond_order": 0.65, "charge": -1.33, "hydrogen_bonds_accepted": 0}, {"atoms": "Si2–N1", "group": "NH₃", "length_ang": 2.12, "bond_order": 0.34, "charge": -0.77, "hydrogen_bonds_accepted": 0, "angle_from_the_leaving_atom": 88}, {"atoms": "Si2–N3", "group": "NH₂", "length_ang": 1.74, "bond_order": 0.78, "charge": -0.99, "hydrogen_bonds_accepted": 1, "angle_from_the_leaving_atom": 115}, {"atoms": "Si2–N4", "group": "NH₂", "length_ang": 1.745, "bond_order": 0.77, "charge": -0.99, "hydrogen_bonds_accepted": 1, "angle_from_the_leaving_atom": 117}, {"atoms": "Si2–O14", "group": "OH", "length_ang": 1.745, "bond_order": 0.58, "charge": -0.89, "hydrogen_bonds_accepted": 1, "angle_from_the_leaving_atom": 99}]}, {"point": "saddle 3", "what": "Between the two ends of its descents, H33 moves from O13 to N5.", "unstable_mode_per_cm": "983i", "that_mode_mostly_changes": ["O13–H33", "N5–H33"], "free_energy_at_25_C_kJ_per_mol": {"ωB97M-V": 29.9, "PBE0-D3(BJ)": 20.9, "r²SCAN-D4": 18.4, "LC-ωPBE-D3(BJ)": 15.8, "ωB97M-V in C-PCM": 43.4}, "energy_without_thermal_terms_by_ωB97M-V_kJ_per_mol": -29.2, "centre": "Si2", "centre's_charge": 1.7, "centre's_neighbours": [{"atoms": "Si2–N5", "group": "NH(Si)(Si), which leaves", "length_ang": 1.848, "bond_order": 0.56, "charge": -1.21, "hydrogen_bonds_accepted": 0}, {"atoms": "Si2–N1", "group": "NH₃", "length_ang": 2.048, "bond_order": 0.4, "charge": -0.76, "hydrogen_bonds_accepted": 0, "angle_from_the_leaving_atom": 89}, {"atoms": "Si2–N3", "group": "NH₂", "length_ang": 1.75, "bond_order": 0.76, "charge": -0.99, "hydrogen_bonds_accepted": 1, "angle_from_the_leaving_atom": 112}, {"atoms": "Si2–N4", "group": "NH₂", "length_ang": 1.716, "bond_order": 0.83, "charge": -1.02, "hydrogen_bonds_accepted": 0, "angle_from_the_leaving_atom": 116}, {"atoms": "Si2–O16", "group": "OH", "length_ang": 1.734, "bond_order": 0.59, "charge": -0.92, "hydrogen_bonds_accepted": 0, "angle_from_the_leaving_atom": 89}], "other_changing_bonds": [{"atoms": "N5–H33", "length_ang": 1.273, "bond_order": 0.43}, {"atoms": "O13–H33", "length_ang": 1.239, "bond_order": 0.4}]}, {"point": "intermediate 3", "what": "an adduct", "molecules": "Si₃H₁₅N₄O⁺ + HPO₄²⁻ + 3 H₂O", "free_energy_at_25_C_kJ_per_mol": {"ωB97M-V": 21.9, "PBE0-D3(BJ)": 21.0, "r²SCAN-D4": 16.3, "LC-ωPBE-D3(BJ)": 14.7, "ωB97M-V in C-PCM": 38.9}, "energy_without_thermal_terms_by_ωB97M-V_kJ_per_mol": -48.2, "centre": "Si2", "centre's_charge": 1.72, "centre's_neighbours": [{"atoms": "Si2–N5", "group": "NH(Si)(Si), which leaves", "length_ang": 2.136, "bond_order": 0.33, "charge": -1.1, "hydrogen_bonds_accepted": 0}, {"atoms": "Si2–N1", "group": "NH₃", "length_ang": 1.919, "bond_order": 0.5, "charge": -0.78, "hydrogen_bonds_accepted": 0, "angle_from_the_leaving_atom": 179}, {"atoms": "Si2–N3", "group": "NH₂", "length_ang": 1.723, "bond_order": 0.8, "charge": -1.03, "hydrogen_bonds_accepted": 0, "angle_from_the_leaving_atom": 88}, {"atoms": "Si2–N4", "group": "NH₂", "length_ang": 1.717, "bond_order": 0.82, "charge": -1.04, "hydrogen_bonds_accepted": 0, "angle_from_the_leaving_atom": 88}, {"atoms": "Si2–O15", "group": "OH", "length_ang": 1.663, "bond_order": 0.69, "charge": -0.9, "hydrogen_bonds_accepted": 1, "angle_from_the_leaving_atom": 84}]}, {"point": "saddle 4", "what": "Between the two ends of its descents, Si2–N5 breaks.", "unstable_mode_per_cm": "134i", "that_mode_mostly_changes": ["Si2–N5"], "free_energy_at_25_C_kJ_per_mol": {"ωB97M-V": 23.1, "PBE0-D3(BJ)": 22.7, "r²SCAN-D4": 17.0, "LC-ωPBE-D3(BJ)": 18.3, "ωB97M-V in C-PCM": 38.6}, "energy_without_thermal_terms_by_ωB97M-V_kJ_per_mol": -43.9, "centre": "Si2", "centre's_charge": 1.74, "centre's_neighbours": [{"atoms": "Si2–N5", "group": "NH(Si)(Si), which leaves", "length_ang": 2.384, "bond_order": 0.22, "charge": -1.13, "hydrogen_bonds_accepted": 0}, {"atoms": "Si2–N1", "group": "NH₃", "length_ang": 1.883, "bond_order": 0.54, "charge": -0.78, "hydrogen_bonds_accepted": 0, "angle_from_the_leaving_atom": 179}, {"atoms": "Si2–N3", "group": "NH₂", "length_ang": 1.714, "bond_order": 0.82, "charge": -1.03, "hydrogen_bonds_accepted": 0, "angle_from_the_leaving_atom": 85}, {"atoms": "Si2–N4", "group": "NH₂", "length_ang": 1.711, "bond_order": 0.83, "charge": -1.04, "hydrogen_bonds_accepted": 0, "angle_from_the_leaving_atom": 85}, {"atoms": "Si2–O15", "group": "OH", "length_ang": 1.65, "bond_order": 0.72, "charge": -0.9, "hydrogen_bonds_accepted": 1, "angle_from_the_leaving_atom": 81}]}, {"point": "the products' complex", "molecules": "SiH₁₀N₃O₂⁺ + HPO₄²⁻ + Si₂H₇N + 2 H₂O", "free_energy_at_25_C_kJ_per_mol": {"ωB97M-V": -65.2, "PBE0-D3(BJ)": -68.3, "r²SCAN-D4": -76.8, "LC-ωPBE-D3(BJ)": -73.4, "ωB97M-V in C-PCM": -41.0}, "energy_without_thermal_terms_by_ωB97M-V_kJ_per_mol": -136.7, "centre": "Si2", "centre's_charge": 1.77, "centre's_neighbours": [{"atoms": "Si2–N5", "group": "NH(Si)(Si), which leaves", "length_ang": 3.799, "bond_order": 0, "charge": -1.17, "hydrogen_bonds_accepted": 1}, {"atoms": "Si2–N1", "group": "NH₃", "length_ang": 1.953, "bond_order": 0.46, "charge": -0.78, "hydrogen_bonds_accepted": 0}, {"atoms": "Si2–N3", "group": "NH₂", "length_ang": 1.714, "bond_order": 0.84, "charge": -1.04, "hydrogen_bonds_accepted": 0}, {"atoms": "Si2–N4", "group": "NH₃", "length_ang": 1.98, "bond_order": 0.43, "charge": -0.75, "hydrogen_bonds_accepted": 0}, {"atoms": "Si2–O15", "group": "OH", "length_ang": 1.664, "bond_order": 0.71, "charge": -0.93, "hydrogen_bonds_accepted": 1}, {"atoms": "Si2–O16", "group": "OH", "length_ang": 1.66, "bond_order": 0.7, "charge": -0.91, "hydrogen_bonds_accepted": 1}]}], "barrier": {"at_25_C_kJ_per_mol": {"ωB97M-V": 50.8, "PBE0-D3(BJ)": 46.0, "r²SCAN-D4": 44.7, "LC-ωPBE-D3(BJ)": 45.2, "ωB97M-V in C-PCM": 76.6}, "range_over_the_methods_kJ_per_mol": 31.9, "that_range_as_percent_of_ωB97M-V's_barrier": 63, "by_ωB97M-V_it_runs": "from the separate reactants to saddle 1", "its_parts_by_ωB97M-V_kJ_per_mol": {"energy_in_a_vacuum": 211.1, "the_continuum": -223.7, "zero_point_energy": 11.2, "thermal_enthalpy": 0.9, "minus_T_times_entropy": 51.3}, "the_same_rise_by_the_structures'_B3LYP-D4_kJ_per_mol": 40.8}, "rates": [{"celsius": 25, "barrier_by_ωB97M-V_kJ_per_mol": 50.8, "log10_of_the_rate_per_second_with_1_mol_per_L_of_etchant": {"ωB97M-V": 3.9, "PBE0-D3(BJ)": 4.7, "r²SCAN-D4": 5.0, "LC-ωPBE-D3(BJ)": 4.9, "ωB97M-V in C-PCM": -0.6}, "log10_of_the_dilute_rate_constant_from_the_separate_reactants_by_ωB97M-V_L_per_mol_s": 3.9}, {"celsius": 80, "barrier_by_ωB97M-V_kJ_per_mol": 61.2, "log10_of_the_rate_per_second_with_1_mol_per_L_of_etchant": {"ωB97M-V": 3.8, "PBE0-D3(BJ)": 4.5, "r²SCAN-D4": 4.7, "LC-ωPBE-D3(BJ)": 4.6, "ωB97M-V in C-PCM": 0.0}}, {"celsius": 160, "barrier_by_ωB97M-V_kJ_per_mol": 76.7, "log10_of_the_rate_per_second_with_1_mol_per_L_of_etchant": {"ωB97M-V": 3.7, "PBE0-D3(BJ)": 4.3, "r²SCAN-D4": 4.4, "LC-ωPBE-D3(BJ)": 4.4, "ωB97M-V in C-PCM": 0.6}}], "other_minima": [{"point": "intermediate 4", "what": "an adduct", "molecules": "Si₃H₁₆PN₄O₅⁻ + 3 H₂O", "free_energy_at_25_C_kJ_per_mol": {"ωB97M-V": -72.7, "PBE0-D3(BJ)": -74.6, "r²SCAN-D4": -78.8, "LC-ωPBE-D3(BJ)": -87.2, "ωB97M-V in C-PCM": -51.6}, "energy_without_thermal_terms_by_ωB97M-V_kJ_per_mol": -159.8, "centre": "Si2", "centre's_charge": 1.72, "centre's_neighbours": [{"atoms": "Si2–N5", "group": "N(Si)(Si), which leaves", "length_ang": 1.822, "bond_order": 0.61, "charge": -1.32, "hydrogen_bonds_accepted": 0}, {"atoms": "Si2–N1", "group": "NH₃", "length_ang": 1.964, "bond_order": 0.46, "charge": -0.76, "hydrogen_bonds_accepted": 0, "angle_from_the_leaving_atom": 93}, {"atoms": "Si2–N3", "group": "NH₃", "length_ang": 1.991, "bond_order": 0.45, "charge": -0.76, "hydrogen_bonds_accepted": 0, "angle_from_the_leaving_atom": 179}, {"atoms": "Si2–N4", "group": "NH₃", "length_ang": 1.949, "bond_order": 0.46, "charge": -0.75, "hydrogen_bonds_accepted": 0, "angle_from_the_leaving_atom": 94}, {"atoms": "Si2–O13", "group": "O(P)", "length_ang": 1.74, "bond_order": 0.56, "charge": -1.0, "hydrogen_bonds_accepted": 0, "angle_from_the_leaving_atom": 90}, {"atoms": "Si2–O15", "group": "OH", "length_ang": 1.74, "bond_order": 0.59, "charge": -0.92, "hydrogen_bonds_accepted": 0, "angle_from_the_leaving_atom": 93}]}, {"point": "intermediate 5", "what": "an adduct", "molecules": "Si₃H₁₄PN₄O₄⁻ + 4 H₂O", "free_energy_at_25_C_kJ_per_mol": {"ωB97M-V": -39.7, "PBE0-D3(BJ)": -46.1, "r²SCAN-D4": -46.3, "LC-ωPBE-D3(BJ)": -52.1, "ωB97M-V in C-PCM": -22.8}, "energy_without_thermal_terms_by_ωB97M-V_kJ_per_mol": -111.1, "centre": "Si2", "centre's_charge": 1.73, "centre's_neighbours": [{"atoms": "Si2–N5", "group": "N(Si)(Si), which leaves", "length_ang": 1.757, "bond_order": 0.67, "charge": -1.34, "hydrogen_bonds_accepted": 0}, {"atoms": "Si2–N1", "group": "NH₃", "length_ang": 1.982, "bond_order": 0.43, "charge": -0.76, "hydrogen_bonds_accepted": 0, "angle_from_the_leaving_atom": 93}, {"atoms": "Si2–N3", "group": "NH₂", "length_ang": 1.707, "bond_order": 0.86, "charge": -1.01, "hydrogen_bonds_accepted": 0, "angle_from_the_leaving_atom": 119}, {"atoms": "Si2–N4", "group": "NH₃", "length_ang": 1.96, "bond_order": 0.45, "charge": -0.76, "hydrogen_bonds_accepted": 0, "angle_from_the_leaving_atom": 94}, {"atoms": "Si2–O13", "group": "O(P)", "length_ang": 1.661, "bond_order": 0.68, "charge": -0.99, "hydrogen_bonds_accepted": 0, "angle_from_the_leaving_atom": 108}]}], "ways_into_side_wells": [{"from": "the reactants' complex", "to": "an adduct", "point": "saddle 5", "what": "Between the two ends of its descents, Si2–O9 forms.", "unstable_mode_per_cm": "87i", "that_mode_mostly_changes": ["Si2–O9"], "free_energy_at_25_C_kJ_per_mol": {"ωB97M-V": 39.8, "PBE0-D3(BJ)": 40.2, "r²SCAN-D4": 37.7, "LC-ωPBE-D3(BJ)": 35.7, "ωB97M-V in C-PCM": 49.3}, "energy_without_thermal_terms_by_ωB97M-V_kJ_per_mol": -32.1, "centre": "Si2", "centre's_charge": 1.72, "centre's_neighbours": [{"atoms": "Si2–N5", "group": "N(Si)(Si), which leaves", "length_ang": 1.735, "bond_order": 0.74, "charge": -1.32, "hydrogen_bonds_accepted": 0}, {"atoms": "Si2–N1", "group": "NH₃", "length_ang": 1.864, "bond_order": 0.53, "charge": -0.77, "hydrogen_bonds_accepted": 0, "angle_from_the_leaving_atom": 113}, {"atoms": "Si2–N3", "group": "NH₂", "length_ang": 1.757, "bond_order": 0.73, "charge": -1.04, "hydrogen_bonds_accepted": 0, "angle_from_the_leaving_atom": 99}, {"atoms": "Si2–N4", "group": "NH₂", "length_ang": 1.694, "bond_order": 0.89, "charge": -1.03, "hydrogen_bonds_accepted": 0, "angle_from_the_leaving_atom": 124}, {"atoms": "Si2–O9", "group": "O(P)", "length_ang": 2.236, "bond_order": 0.23, "charge": -1.01, "hydrogen_bonds_accepted": 1, "angle_from_the_leaving_atom": 81}]}, {"from": "intermediate 5", "to": "an adduct", "point": "saddle 6", "what": "Between the two ends of its descents, Si2–O15 forms and H35 moves from O15 to O9.", "unstable_mode_per_cm": "70i", "that_mode_mostly_changes": ["Si2–O15"], "free_energy_at_25_C_kJ_per_mol": {"ωB97M-V": 11.8, "PBE0-D3(BJ)": 10.7, "r²SCAN-D4": 8.6, "LC-ωPBE-D3(BJ)": -1.4, "ωB97M-V in C-PCM": 35.7}, "energy_without_thermal_terms_by_ωB97M-V_kJ_per_mol": -54.7, "centre": "Si2", "centre's_charge": 1.7, "centre's_neighbours": [{"atoms": "Si2–N5", "group": "N(Si)(Si), which leaves", "length_ang": 1.796, "bond_order": 0.63, "charge": -1.32, "hydrogen_bonds_accepted": 0}, {"atoms": "Si2–N1", "group": "NH₃", "length_ang": 1.937, "bond_order": 0.48, "charge": -0.75, "hydrogen_bonds_accepted": 0, "angle_from_the_leaving_atom": 95}, {"atoms": "Si2–N3", "group": "NH₂", "length_ang": 1.774, "bond_order": 0.71, "charge": -1.01, "hydrogen_bonds_accepted": 0, "angle_from_the_leaving_atom": 97}, {"atoms": "Si2–N4", "group": "NH₃", "length_ang": 1.975, "bond_order": 0.45, "charge": -0.74, "hydrogen_bonds_accepted": 0, "angle_from_the_leaving_atom": 94}, {"atoms": "Si2–O13", "group": "O(P)", "length_ang": 1.718, "bond_order": 0.59, "charge": -0.99, "hydrogen_bonds_accepted": 0, "angle_from_the_leaving_atom": 93}, {"atoms": "Si2–O15", "group": "OH₂", "length_ang": 2.134, "bond_order": 0.29, "charge": -0.71, "hydrogen_bonds_accepted": 1, "angle_from_the_leaving_atom": 176}], "other_changing_bonds": [{"atoms": "O9–H35", "length_ang": 1.445, "bond_order": 0.23}, {"atoms": "O15–H35", "length_ang": 1.049, "bond_order": 0.61}]}], "net_reaction": {"about": "That bond's reaction with the neutral reagent, between separate molecules in the continuum with no explicit water, each at 1 mol/L but for water, which is pure. Against eight measured equilibria, ωB97M-V's net reactions are 28 kJ/mol (109%) too favourable for the four in which HF replaces a borate's OH, and 6 (47%) off on average for the rest.", "smiles": "N[Si](N)(N)N([SiH3])[SiH3] + O >> N[Si](N)(N)O + [SiH3]N[SiH3]", "free_energy_at_25_C_kJ_per_mol": {"ωB97M-V": -39.8, "PBE0-D3(BJ)": -35.9, "r²SCAN-D4": -43.0, "LC-ωPBE-D3(BJ)": -33.3, "CCSD(T)": -39.8, "ωB97M-V in C-PCM": -43.4}, "energy_without_thermal_terms_by_ωB97M-V_kJ_per_mol": -16.6}, "other_saddles_or_held_points": {"about": "These are the structures' own B3LYP-D4 energies, with no thermal terms, above the reactants' complex. None is on the paths above.", "list": [{"between": ["intermediate 4", "an adduct"], "is_a_saddle": true, "energy_kJ_per_mol": -30.5, "changing_bonds_ang": ["N–H 1.36", "O–H 1.04", "O–H 1.17", "O–H 1.51"]}, {"between": ["an adduct", "a side reaction's product"], "is_a_saddle": true, "energy_kJ_per_mol": -10.2, "changing_bonds_ang": ["N–Si 2.79"]}, {"between": ["an adduct", "a side reaction's product"], "is_a_saddle": true, "energy_kJ_per_mol": -7.8, "changing_bonds_ang": ["Si–O 2.30", "N–Si 2.85"]}, {"between": ["intermediate 5", "an adduct"], "is_a_saddle": true, "energy_kJ_per_mol": -1.1, "changing_bonds_ang": ["N–H 1.36", "O–H 1.10", "O–H 1.17", "O–H 1.35"]}, {"between": ["intermediate 2", "an adduct"], "is_a_saddle": true, "energy_kJ_per_mol": 12.4, "changing_bonds_ang": ["N–H 1.58", "O–H 1.29", "O–H 1.13", "O–H 1.05"]}]}, "starts_in_the_search": 9583, "doubts": ["Some of these results are doubtful; see the notes after them."], "series": ["Si–N(SiH₃)₂, with NH₂ or OH on the centre, in which what changes is the number of OH groups on the centre", "Si–N(SiH₃)₂, with NH₂ or F on the centre, in which what changes is the number of F groups on the centre", "Si(NH₂)₃ bound to N, in which what changes is the group that leaves", "Si(NH₂)₃ bound to SiH₃ through a bridge, in which what changes is the bridge", "Si(NH₂)₃–N(SiH₃)₂ with each etchant"], "structures_ang": {"the separate cluster": ["N 1.807 -1.118 0.863", "Si 0.476 -0.040 0.820", "N 1.180 1.517 1.002", "N -0.638 -0.689 1.956", "N -0.447 0.081 -0.665", "Si -1.771 -1.019 -0.920", "Si 0.114 1.170 -1.901", "H 1.645 -2.122 0.871", "H 2.655 -0.896 0.346", "H 0.599 2.352 0.958", "H 1.931 1.647 1.678", "H -1.552 -0.261 2.090", "H -0.289 -1.055 2.839", "H -2.937 -0.713 -0.053", "H -2.219 -0.906 -2.331", "H -1.373 -2.428 -0.673", "H -0.627 0.890 -3.157", "H -0.118 2.595 -1.552", "H 1.563 0.993 -2.170"], "the reactants' complex": ["N -0.580 -0.829 0.748", "Si 1.197 -0.827 0.323", "N 1.732 0.750 0.109", "N 1.218 -1.730 -1.131", "N 2.010 -1.602 1.627", "Si 2.763 -3.160 1.356", "Si 2.127 -0.918 3.234", "O -0.657 -0.574 -3.064", "O -3.061 2.219 -2.300", "P -2.841 1.548 -0.954", "O -4.285 1.501 -0.174", "O -2.371 0.095 -1.093", "O -1.976 2.363 0.006", "O 0.356 3.030 -1.288", "O -1.338 1.370 2.384", "O -0.740 2.137 -3.741", "H -0.796 -0.177 1.536", "H -0.915 -1.760 1.025", "H 2.397 1.178 0.748", "H 1.258 1.451 -0.472", "H 2.091 -1.766 -1.659", "H 0.747 -2.634 -1.175", "H 3.377 -3.558 2.648", "H 1.771 -4.185 0.954", "H 3.820 -3.086 0.319", "H 3.543 -0.661 3.598", "H 1.552 -1.845 4.240", "H 1.375 0.356 3.251", "H 0.071 -0.922 -2.503", "H -1.347 -0.331 -2.391", "H -4.955 0.996 -0.662", "H -1.226 -0.493 -0.029", "H 0.099 2.773 -2.202", "H -0.466 2.845 -0.770", "H -1.629 1.777 1.516", "H -2.151 1.261 2.898", "H -0.548 1.179 -3.624", "H -1.619 2.229 -3.289"], "saddle 1": ["N 0.250 -2.955 -0.687", "Si -0.192 -1.141 -0.697", "N -0.082 -0.826 0.970", "N 0.968 -0.556 -1.779", "N -1.760 -1.096 -1.394", "Si -3.165 -1.222 -0.362", "Si -1.903 -0.942 -3.134", "O 3.590 0.963 -0.199", "O 1.280 3.792 2.911", "P 1.224 2.430 2.253", "O 2.362 1.552 3.033", "O 1.625 2.445 0.766", "O -0.108 1.695 2.450", "O -0.456 1.882 -0.872", "O 2.712 -0.848 1.716", "O -2.283 2.560 1.214", "H -0.354 -3.507 -0.064", "H 1.216 -3.127 -0.374", "H -0.512 -1.488 1.618", "H -0.160 0.129 1.355", "H 0.949 0.435 -2.007", "H 1.925 -0.900 -1.728", "H -4.308 -1.714 -1.165", "H -3.537 0.080 0.244", "H -2.886 -2.183 0.733", "H -1.161 -2.027 -3.821", "H -1.398 0.363 -3.619", "H -3.342 -1.048 -3.475", "H 2.874 1.565 0.164", "H 4.425 1.383 0.055", "H 2.488 0.653 2.634", "H 0.164 -3.378 -1.621", "H 0.322 2.096 -0.292", "H -1.221 2.110 -0.306", "H 3.119 -0.342 0.975", "H 1.766 -0.939 1.450", "H -2.947 1.864 1.321", "H -1.485 2.242 1.732"], "intermediate 1": ["N 0.203 -2.663 -0.645", "Si -0.116 -0.673 -0.624", "N 0.009 -0.736 1.100", "N 1.197 -0.517 -1.744", "N -1.733 -0.864 -1.299", "Si -3.036 -1.344 -0.261", "Si -1.941 -0.612 -3.004", "O 3.422 0.724 -0.315", "O 1.385 4.082 2.602", "P 1.230 2.640 2.179", "O 2.397 1.841 2.984", "O 1.524 2.421 0.669", "O -0.107 1.999 2.555", "O -0.211 1.179 -0.594", "O 2.725 -0.671 1.983", "O -2.108 2.307 0.871", "H -0.455 -3.176 -0.051", "H 1.142 -2.919 -0.321", "H -0.240 -1.578 1.613", "H -0.200 0.103 1.648", "H 1.226 0.315 -2.329", "H 1.553 -1.319 -2.258", "H -4.216 -1.693 -1.087", "H -3.437 -0.276 0.692", "H -2.654 -2.530 0.550", "H -1.248 -1.658 -3.803", "H -1.398 0.702 -3.431", "H -3.387 -0.658 -3.329", "H 2.775 0.204 -0.845", "H 2.846 1.431 0.072", "H 2.501 0.897 2.685", "H 0.099 -3.054 -1.586", "H 0.564 1.702 -0.069", "H -1.049 1.546 -0.189", "H 3.169 -0.297 1.186", "H 1.791 -0.780 1.669", "H -2.815 1.697 1.133", "H -1.406 2.227 1.588"], "saddle 2": ["N 0.076 -2.744 -0.702", "Si -0.176 -0.714 -0.655", "N -0.068 -0.830 1.074", "N 1.117 -0.629 -1.777", "N -1.801 -0.896 -1.335", "Si -3.110 -1.349 -0.301", "Si -1.977 -0.659 -3.042", "O 3.701 1.074 -0.156", "O 1.327 3.993 2.569", "P 1.134 2.553 2.172", "O 2.287 1.729 2.957", "O 1.430 2.323 0.647", "O -0.215 1.942 2.526", "O -0.233 1.100 -0.611", "O 2.677 -0.690 1.794", "O -2.199 2.312 0.800", "H -0.632 -3.246 -0.159", "H 0.987 -3.043 -0.339", "H -0.315 -1.684 1.568", "H -0.295 -0.006 1.636", "H 1.510 0.262 -2.061", "H 1.699 -1.411 -2.056", "H -4.321 -1.605 -1.118", "H -3.444 -0.305 0.704", "H -2.789 -2.587 0.461", "H -1.300 -1.724 -3.830", "H -1.420 0.644 -3.485", "H -3.421 -0.689 -3.386", "H 2.919 1.616 0.127", "H 4.470 1.543 0.199", "H 2.415 0.803 2.610", "H 0.007 -3.103 -1.659", "H 0.592 1.677 -0.003", "H -1.077 1.477 -0.256", "H 3.132 -0.243 1.047", "H 1.739 -0.801 1.483", "H -2.914 1.702 1.040", "H -1.511 2.207 1.520"], "intermediate 2": ["N 0.234 -2.632 -0.661", "Si -0.157 -0.548 -0.647", "N -0.049 -0.714 1.082", "N 1.186 -0.463 -1.757", "N -1.754 -0.898 -1.342", "Si -3.041 -1.370 -0.290", "Si -1.934 -0.752 -3.056", "O 3.444 0.614 -0.370", "O 1.494 4.091 2.681", "P 1.272 2.665 2.280", "O 2.449 1.812 2.961", "O 1.539 2.510 0.704", "O -0.065 2.037 2.607", "O -0.250 1.194 -0.617", "O 2.627 -0.653 1.972", "O -2.184 2.379 1.006", "H -0.426 -3.160 -0.083", "H 1.171 -2.864 -0.317", "H -0.321 -1.572 1.555", "H -0.286 0.103 1.648", "H 1.210 0.358 -2.360", "H 1.501 -1.278 -2.276", "H -4.247 -1.683 -1.095", "H -3.402 -0.308 0.688", "H -2.682 -2.577 0.503", "H -1.161 -1.792 -3.787", "H -1.461 0.567 -3.550", "H -3.365 -0.904 -3.419", "H 2.709 0.172 -0.870", "H 3.000 1.399 0.008", "H 2.500 0.858 2.650", "H 0.158 -3.023 -1.604", "H 0.834 1.975 0.192", "H -1.055 1.552 -0.183", "H 3.103 -0.346 1.167", "H 1.690 -0.745 1.646", "H -2.839 1.716 1.274", "H -1.440 2.285 1.662"], "saddle 3": ["N 0.682 -1.215 -0.267", "Si -0.908 -0.636 -1.420", "N -1.906 -1.164 -0.083", "N -0.156 -1.527 -2.679", "N -0.353 1.117 -1.229", "Si 1.018 1.545 -2.288", "Si -1.705 2.297 -1.358", "O 3.173 1.260 0.990", "O 0.337 -0.442 2.561", "P -0.274 0.946 2.353", "O -1.814 0.723 1.930", "O -0.262 1.852 3.548", "O 0.409 1.615 1.110", "O -0.870 -2.851 2.406", "O 2.938 -1.045 2.605", "O -2.228 -0.086 -2.402", "H 0.744 -2.237 -0.275", "H 0.623 -0.945 0.728", "H -1.587 -1.916 0.531", "H -2.896 -1.295 -0.283", "H 0.691 -2.081 -2.607", "H -0.578 -1.577 -3.601", "H 1.402 2.937 -1.956", "H 2.149 0.636 -2.019", "H 0.618 1.474 -3.709", "H -2.011 2.631 -2.764", "H -1.174 3.533 -0.726", "H -2.887 1.868 -0.594", "H 2.209 1.452 1.020", "H 3.249 0.452 1.542", "H -1.914 0.046 1.187", "H 1.587 -0.878 -0.607", "H 0.046 1.326 -0.039", "H -0.443 -1.960 2.492", "H 1.970 -0.814 2.653", "H 3.270 -0.934 3.508", "H -3.007 -0.655 -2.450", "H -0.141 -3.450 2.191"], "intermediate 3": ["N -1.265 1.543 0.252", "Si -0.479 0.246 -0.925", "N -1.951 0.007 -1.787", "N 0.713 1.367 -1.447", "N 0.428 -1.198 -2.211", "Si 0.137 -2.864 -1.585", "Si 0.102 -0.974 -3.961", "O -3.293 0.153 1.951", "O -0.388 0.956 4.849", "P 0.086 0.605 3.459", "O 1.525 -0.133 3.675", "O 0.339 1.820 2.553", "O -0.816 -0.422 2.742", "O 2.556 -0.645 1.163", "O -0.078 -0.826 0.281", "O 2.654 2.144 1.298", "H -0.633 1.763 1.056", "H -1.494 2.423 -0.219", "H -2.798 0.482 -1.487", "H -2.195 -0.857 -2.259", "H 0.853 2.241 -0.948", "H 1.541 1.127 -1.980", "H 0.334 -3.776 -2.744", "H -1.261 -2.991 -1.139", "H 1.130 -3.196 -0.550", "H 0.064 0.464 -4.287", "H -1.189 -1.635 -4.244", "H 1.184 -1.640 -4.723", "H -2.401 -0.063 2.345", "H -3.728 0.718 2.605", "H 1.941 -0.396 2.814", "H -2.134 1.194 0.684", "H 1.428 -1.015 -2.051", "H 2.725 0.322 1.081", "H -0.408 -0.678 1.226", "H 1.670 -0.766 0.752", "H 1.796 2.058 1.808", "H 3.305 2.443 1.950"], "saddle 4": ["N -1.267 1.610 0.307", "Si -0.515 0.330 -0.853", "N -1.937 0.049 -1.766", "N 0.706 1.377 -1.436", "N 0.477 -1.290 -2.293", "Si 0.158 -2.908 -1.622", "Si 0.122 -1.030 -4.011", "O -3.278 0.190 1.932", "O -0.390 0.874 4.876", "P 0.078 0.567 3.475", "O 1.530 -0.154 3.658", "O 0.304 1.809 2.597", "O -0.816 -0.453 2.737", "O 2.558 -0.598 1.137", "O -0.088 -0.791 0.281", "O 2.590 2.191 1.297", "H -0.638 1.801 1.128", "H -1.470 2.503 -0.153", "H -2.797 0.522 -1.497", "H -2.156 -0.847 -2.191", "H 0.967 2.181 -0.869", "H 1.497 1.078 -1.996", "H 0.345 -3.900 -2.717", "H -1.247 -2.999 -1.179", "H 1.122 -3.211 -0.549", "H 0.128 0.414 -4.320", "H -1.206 -1.629 -4.270", "H 1.136 -1.715 -4.850", "H -2.401 -0.059 2.338", "H -3.730 0.714 2.610", "H 1.944 -0.389 2.788", "H -2.149 1.272 0.728", "H 1.462 -1.068 -2.105", "H 2.707 0.373 1.064", "H -0.412 -0.679 1.238", "H 1.673 -0.733 0.728", "H 1.746 2.083 1.825", "H 3.245 2.515 1.933"], "the products' complex": ["N 1.244 2.356 0.314", "Si 0.892 1.131 -1.166", "N 1.853 2.114 -2.189", "N 0.566 -0.064 -2.711", "N -1.541 -1.411 0.269", "Si -3.281 -1.417 0.295", "Si -0.539 -2.812 0.002", "O -1.970 2.334 1.158", "O 0.809 0.154 4.639", "P 0.477 0.249 3.166", "O 1.582 -0.268 2.239", "O -0.811 -0.745 2.979", "O 0.013 1.650 2.731", "O 3.141 -2.014 -1.485", "O -0.761 1.286 -1.038", "O 1.501 -0.176 -0.343", "H 0.801 2.079 1.221", "H 0.917 3.306 0.111", "H 2.328 2.957 -1.883", "H 2.034 1.919 -3.169", "H 1.430 -0.477 -3.076", "H 0.113 0.422 -3.492", "H -3.890 -1.601 -1.050", "H -3.733 -2.527 1.167", "H -3.753 -0.121 0.839", "H -1.401 -3.998 0.233", "H -0.023 -2.863 -1.390", "H 0.608 -2.864 0.934", "H 2.565 -2.745 -1.753", "H -1.049 -0.911 2.035", "H -0.043 -0.848 -2.466", "H -2.758 1.792 1.316", "H -1.294 2.023 1.832", "H 2.249 2.432 0.499", "H -1.166 -0.539 -0.130", "H 2.533 -1.365 -1.050", "H -1.173 1.738 -0.259", "H 1.529 -0.175 0.672"], "intermediate 4": ["N -0.860 2.077 0.041", "Si -0.941 0.115 0.082", "N -0.994 0.160 -1.908", "N -0.995 -1.824 -0.111", "N -0.867 0.049 1.901", "Si 0.680 0.053 2.665", "Si -2.354 0.006 2.771", "O 1.408 -2.790 -1.598", "O 3.273 0.220 -0.236", "P 1.972 0.559 -0.955", "O 1.759 2.068 -1.145", "O 1.808 -0.206 -2.278", "O 0.797 0.051 0.012", "O 0.099 2.857 -3.097", "O -2.681 0.106 0.071", "O 3.358 -2.372 0.442", "H 0.079 2.359 -0.295", "H -0.982 2.454 0.983", "H -0.112 -0.203 -2.308", "H -1.775 -0.389 -2.273", "H -0.190 -2.201 -0.645", "H -0.958 -2.261 0.813", "H 1.508 -1.153 2.403", "H 0.460 0.058 4.142", "H 1.505 1.258 2.388", "H -3.185 -1.201 2.510", "H -2.044 -0.035 4.230", "H -3.214 1.206 2.584", "H 0.765 2.554 -2.418", "H 2.056 -2.829 -0.862", "H -1.852 -2.162 -0.556", "H 1.545 -1.866 -1.943", "H 0.427 2.507 -3.938", "H -1.549 2.544 -0.556", "H -3.129 0.939 -0.123", "H -1.087 1.102 -2.308", "H 2.919 -2.413 1.305", "H 3.351 -1.397 0.209"], "intermediate 5": ["N -0.130 2.074 0.169", "Si -0.286 0.181 0.736", "N -1.948 0.466 1.007", "N -0.595 -1.717 1.112", "N 0.846 0.386 2.064", "Si 0.179 0.733 3.628", "Si 2.551 0.318 1.752", "O 0.620 2.594 -3.587", "O 0.755 -2.255 -2.110", "P 0.325 -0.794 -2.129", "O -1.177 -0.626 -2.395", "O 1.192 0.073 -3.031", "O 0.571 -0.230 -0.626", "O 1.686 -3.361 0.107", "O -1.807 2.032 -2.309", "O -2.635 -2.367 -0.987", "H -0.712 2.239 -0.671", "H 0.832 2.310 -0.086", "H -2.612 -0.259 1.260", "H -2.404 1.362 0.872", "H 0.257 -2.279 0.962", "H -0.915 -1.896 2.068", "H 1.275 0.770 4.625", "H -0.799 -0.309 4.035", "H -0.526 2.042 3.655", "H 3.280 0.668 2.995", "H 2.994 -1.031 1.318", "H 2.944 1.279 0.689", "H 1.380 -2.931 -0.745", "H 0.607 2.670 -4.552", "H -1.312 -2.106 0.476", "H 0.851 1.634 -3.400", "H 2.485 -2.875 0.357", "H -0.420 2.747 0.884", "H -1.051 2.372 -2.837", "H -1.668 1.049 -2.340", "H -2.512 -3.233 -1.402", "H -2.119 -1.732 -1.563"], "saddle 5": ["N 0.954 -0.604 -1.564", "Si 1.823 0.085 -0.066", "N 3.374 -0.620 -0.495", "N 2.098 1.756 -0.094", "N 1.515 -0.831 1.376", "Si 2.175 -2.434 1.491", "Si 0.553 -0.190 2.676", "O -2.925 -0.340 -2.245", "O -0.297 0.689 0.306", "P -1.183 1.948 0.133", "O -2.315 1.863 1.287", "O -0.442 3.236 0.394", "O -1.900 1.907 -1.224", "O -3.674 -0.481 1.471", "O -1.699 -1.587 -0.094", "O -0.120 1.495 -3.181", "H 0.146 -1.184 -1.306", "H 1.570 -1.189 -2.137", "H 3.715 -0.505 -1.449", "H 4.149 -0.435 0.141", "H 3.040 2.109 -0.231", "H 1.402 2.467 0.125", "H 1.443 -3.123 2.590", "H 3.618 -2.488 1.838", "H 1.946 -3.220 0.254", "H -0.868 -0.609 2.682", "H 0.670 1.277 2.813", "H 1.133 -0.764 3.929", "H -3.888 -0.309 -2.148", "H -2.595 0.518 -1.853", "H -2.831 1.014 1.314", "H 0.584 0.158 -2.178", "H -3.037 -1.025 0.943", "H -4.490 -0.474 0.948", "H -1.179 -0.777 0.148", "H -2.166 -1.307 -0.915", "H -0.796 1.730 -2.485", "H 0.497 2.242 -3.193"], "saddle 6": ["N 0.519 1.497 -0.494", "Si 0.875 -0.391 -0.245", "N 2.196 -0.312 -1.427", "N 1.029 -2.360 -0.204", "N 1.880 -0.167 1.227", "Si 3.572 0.085 0.976", "Si 1.135 -0.192 2.783", "O -1.092 1.742 -3.184", "O -2.440 -1.497 -0.741", "P -2.051 -1.170 0.718", "O -2.941 -0.060 1.300", "O -1.993 -2.404 1.595", "O -0.587 -0.525 0.647", "O -1.822 2.367 1.095", "O -0.432 -0.651 -1.912", "O -4.950 0.874 -0.211", "H 0.207 1.743 -1.441", "H -0.229 1.823 0.142", "H 2.495 -1.166 -1.894", "H 2.174 0.431 -2.121", "H 0.570 -2.837 -0.987", "H 2.005 -2.670 -0.203", "H 4.298 -1.063 0.373", "H 3.915 1.322 0.227", "H 4.190 0.267 2.325", "H 0.491 -1.489 3.116", "H 2.186 0.020 3.817", "H 0.131 0.884 2.995", "H -2.254 1.470 1.170", "H -0.606 1.793 -4.020", "H 0.602 -2.731 0.649", "H -0.925 0.832 -2.854", "H -2.393 2.866 0.492", "H 1.352 2.059 -0.301", "H -1.332 -1.060 -1.558", "H -0.074 -1.231 -2.601", "H -4.210 0.512 0.350", "H -5.490 1.393 0.402"]}, "notes_on_the_results": {"doubts": ["A side branch leads to intermediate 4 and intermediate 5, with another of the molecules bound to the centre. By our calculation of a like case, in which that molecule is the etchant, breaking the named bond from there, or one like it, is easier than returning to the path. That rival reaction may well be the main one, and the barrier leaves its branch out."]}, "run_times": ["search by a learned potential (OrbMol-v2) plus a model of solvation (38 atoms): 1,063 s on 32 vCPUs (AMD EPYC).", "convergence of saddles, with the descents to their ends, by B3LYP-D4 in C-PCM water, in PySCF, 21 runs (38 atoms): 138 to 2,160 s each on 16 vCPUs (AMD EPYC, Intel Xeon).", "relaxation of the lowest candidates by B3LYP-D4 in C-PCM water, in PySCF, 11 runs (38 atoms): 88 to 1,361 s each on 16 vCPUs (AMD EPYC, Intel Xeon).", "vibrations by B3LYP-D4 in C-PCM water, in PySCF, 26 runs (38 atoms): 899 to 1,560 s each on 32 vCPUs (AMD EPYC, Intel Xeon).", "def2-TZVPD single points in PySCF, in four functionals in SMD water, and in ωB97M-V also in C-PCM and a vacuum, 14 runs (38 atoms): 1,518 to 2,453 s each on 8 vCPUs (AMD EPYC, Intel Xeon).", "search by a learned potential (OrbMol-v2) plus a model of solvation, 5 runs (12 to 38 atoms): 99 to 1,044 s each on 16 vCPUs (AMD EPYC).", "relaxed scan of a bond by B3LYP-D4 in C-PCM water, in PySCF (38 atoms): 1,706 s on 16 vCPUs (Intel Xeon).", "relaxation of the lowest candidates by B3LYP-D4 in C-PCM water, in PySCF, 2 runs (19 atoms): 188 to 196 s each on 8 vCPUs (AMD EPYC).", "vibrations by B3LYP-D4 in C-PCM water, in PySCF, 2 runs (19 atoms): 234 to 264 s each on 16 vCPUs (AMD EPYC).", "search by a learned potential (OrbMol-v2) plus a model of solvation, 2 runs (3 to 10 atoms): 10 to 133 s each on 4 vCPUs (AMD EPYC).", "relaxation of the lowest candidates by B3LYP-D4 in C-PCM water, in PySCF, 3 runs (3 to 12 atoms): 17 to 146 s each on 4 vCPUs (AMD EPYC).", "vibrations by B3LYP-D4 in C-PCM water, in PySCF, 3 runs (3 to 12 atoms): 7 to 191 s each on 4 vCPUs (AMD EPYC).", "def2-TZVPD single points in PySCF, in four functionals in SMD water, and in ωB97M-V also in C-PCM and a vacuum, 5 runs (3 to 19 atoms): 18 to 377 s each on 4 vCPUs (AMD EPYC)."]}